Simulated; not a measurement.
{"formula": "LaNiC2", "space_group": "Amm2", "property": "sound speeds, the Debye temperature, and rough estimates of the thermal conductivity", "method": {"name": "Christoffel's equation for sound, starting from the crystal as relaxed in PBE", "program": "dft", "run_in": "PBE", "by_quantity": ["Debye temperature, longitudinal speed of sound, transverse speed of sound: PBE, from the elastic constants"], "in_general": "The elastic constants, from strained cells in the ground state's own method, give the speeds and the Debye temperature. Cahill's model gives the conductivity of a glass, and Slack's formula a rough one for the crystal, with no scattering calculated and the anharmonicity guessed from Poisson's ratio. In our test on 51 measured crystals, with r²SCAN's elastic constants, Slack's was typically off by a factor of 2.6, either way. The ground state's own program gives the stresses. Our own scripts fit the elastic constants to them, and apply the published formulas."}, "values": {"longitudinal_sound_speed_of_a_polycrystal_in_km/s": 5.99, "shear_sound_speed_of_a_polycrystal_in_km/s": 3.42, "Debye_mean_of_the_sound_speeds_in_km/s": 3.78, "highest_sound_speed_in_any_direction_in_km/s": 6.75, "lowest_sound_speed_in_any_direction_in_km/s": 3.1, "acoustic_impedance_of_a_polycrystal_in_MRayl": 39.3, "Debye_temperature_from_the_elastic_constants_in_K": 466, "least_lattice_thermal_conductivity_at_300_K_by_Cahill's_model_in_W/(m_K)": 1.06, "lattice_thermal_conductivity_at_300_K_by_Slack's_formula_in_W/(m_K)": null}, "structure": {"cell": {"a": 4.002, "b": 4.567, "c": 6.132}, "sites": [["La", "2a", 0, 0, 0], ["Ni", "2b", 0.5, 0, 0.3876], ["C", "4e", 0.5, 0.1491, 0.6989]], "relaxed_in": "PBE", "starting_structure": "a calculated one from the Materials Project"}, "notes_on_the_results": {"notes": ["Sound, from the elastic constants by the DFT code's PBE: in a polycrystal 5.99 km/s lengthwise and 3.42 in shear, from a bulk modulus of 133 GPa, a shear modulus of 76.9 GPa and a density of 6.57 g/cm³. Its acoustic impedance is 39.3 MRayl.", "The three waves' speeds in km/s are 5.30, 3.39 and 3.10 along a; 6.67, 3.99 and 3.10 along b; 5.97, 3.99 and 3.39 along c. Over all directions they range from 3.10 to 6.75.", "Debye temperature: 466 K, from a mean speed of 3.78 km/s, which is over the single crystal's directions and weights the slowest waves most.", "Cahill's model gives 1.06 W/(m K) at 300 K for the conductivity that its lattice would have as a glass, which is roughly the least that it could have.", "In PBE it is a metal, whose electrons carry and scatter heat, so Slack's estimate is left out."]}, "run_times": {"this_calculation": ["PBE relaxation in a fixed cell for the elastic constants, 6 runs (4 atoms, 6,498 k-points): from 51 s (5 steps) to 2.1 min (6 steps) on 16 vCPUs (AMD EPYC), summing to 7.3 min."]}}